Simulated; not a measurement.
{"formula": "RhPdZnIn", "space_group": "F-43m", "property": "orbital make-up of the electronic states", "method": {"name": "r²SCAN, with Löwdin's projections of the states", "program": "our DFT code", "known_error": "In our tests on 61 crystals, our DFT code and VASP agreed within 0.05 eV on a centre and 1 point on a share nine times in ten, but another choice of orbitals often changes a share by 10 to 60% of itself, and typically moves a centre by 0.1 eV, or by 0.3 for an early metal's d and 0.7 for a metal's p."}, "notes": ["Our DFT code projects the states on free atoms' orbitals, made orthogonal by Löwdin's method, and our own script averages over energy, so counts and shares are approximate.", "A shell's centre is the mean energy of the middle 80% of its filled states, over all its element's atoms, and its marks are the means around their 10% and 90% points. Its count includes its share of the bonds, so a formally empty shell has one too.", "In our tests against measurement (in arXiv:1505.05245 and arXiv:2007.11150), r²SCAN put the d states of Zn and Cd 1.6 to 3.2 eV too high.", "Energies are from the Fermi level, and states are counted down to −12 eV, or −17 for Zn 3d, In 5s and In 5p. A shell may have gaps between its marks, so its centre is a mean and needn't be a level. Weight in a distant band can pull a mark far out, and the centre too.", "Densities of states are of both spins, and are converged to about 5%, except beside narrow peaks and in dips. Those at the Fermi level are averaged over about 0.1 eV, so beside a steep edge they take in its tail.", "The rest of the states lies in shells that aren't named, such as most elements' outer s, or in no orbital, as between the atoms. Most metals' empty p shells aren't projected on, so their neighbours' counts and shares take in part of that weight.", "These states are calculated without spin–orbit coupling, which would split In 5p."], "values": {"filled_shells": {"Rh 4d": {"electrons_per_atom": 8.6, "centre_eV": -2.41, "lower_mark_eV": -4.6, "upper_mark_eV": -1.3}, "Pd 4d": {"electrons_per_atom": 9.4, "centre_eV": -3.57, "lower_mark_eV": -5.3, "upper_mark_eV": -2.0}, "Zn 3d": {"electrons_per_atom": 10.0, "centre_eV": -7.54, "lower_mark_eV": -7.7, "upper_mark_eV": -7.0}, "In 5s": {"electrons_per_atom": 1.2, "centre_eV": -6.85, "lower_mark_eV": -8.8, "upper_mark_eV": -2.7}, "In 5p": {"electrons_per_atom": 2.4, "centre_eV": -4.02, "lower_mark_eV": -7.2, "upper_mark_eV": -1.0}}, "states_at_the_fermi_level_per_eV_per_atom": 0.53, "mean_states_per_eV_per_atom_in_ranges_from_the_fermi_level": {"−1.5 to 0 eV": 0.35, "−0.3 to 0 eV": 0.37, "0 to 0.3 eV": 0.51, "0 to 1.5 eV": 0.37}, "shares_at_the_fermi_level_percent": {"Rh 4d": 40, "In 5p": 24, "Pd 4d": 18, "In 5s": 2, "the rest": 16}, "states_at_the_fermi_level_per_eV_per_atom_of_its_element": {"Rh 4d": 0.86, "Pd 4d": 0.38, "Zn 3d": 0.008, "In 5s": 0.043, "In 5p": 0.51}}, "structure": {"cell": {"a": 6.255}, "sites": [["Rh", "4a", 0, 0, 0], ["Pd", "4b", 0.5, 0.5, 0.5], ["Zn", "4c", 0.25, 0.25, 0.25], ["In", "4d", 0.75, 0.75, 0.75]], "relaxed_in": "r²SCAN", "starting_structure": "a calculated one from the Alexandria database"}, "ground_state": {"method": "r²SCAN", "program": "our DFT code", "energy_above_hull_meV_per_atom": 36, "magnetic_order": "none"}, "notes_on_the_results": {"notes": ["Within 1.5 eV of the Fermi level the density of states, per eV and atom and averaged over about 0.1 eV, is highest (0.81) at the lower end of that range. Within 1.5 eV of the Fermi level it is lowest (0.16) at −0.65 eV."]}, "run_times": {"this_property": ["Our DFT code, r²SCAN single point with density of states (4 atoms, 10×10×10 k-mesh, 18×18×18 k-mesh for the density of states): 36 s on 4 vCPUs (Intel Xeon)."]}}